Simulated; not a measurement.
{"formula": "Ca5Ge3H", "space_group": "I4/mcm", "property": "phonon-limited electrical resistivity", "method": {"name": "An attempt at harmonic phonons and their coupling to the electrons by linear response in r²SCAN, without spin–orbit coupling, and then at the Boltzmann equation, whose result our own script scales to the converged plasma energy", "program": "dft", "known_error": "In our tests it gave 0.35 to 1.6 times the measured resistivities of 37 compounds, and typically 0.85 times."}, "notes": ["The DFT code relaxed the crystal again in r²SCAN, where its volume is the same. Linear response gave its harmonic phonons and their coupling to the electrons, on a mesh that stands for a supercell 14 Å wide. The electrons' smearing of 0.4 eV, with which the phonons were calculated, can hide a weak charge-density wave. For the sums over the Fermi surface, the phonons and their coupling were interpolated onto a much denser mesh."], "caution": "Some of these results are doubtful; see the notes after them.", "structure": {"cell": {"a": 7.691, "c": 14.551}, "sites": [["Ca", "4c", 0, 0, 0], ["Ca", "16l", 0.1667, 0.6667, 0.1498], ["Ge", "4a", 0, 0, 0.25], ["Ge", "8h", 0.3839, 0.8839, 0], ["H", "4b", 0, 0.5, 0.25]], "relaxed_in": "r²SCAN", "starting_structure": "a calculated one from the Materials Project"}, "values": {"resistivity_300K_microohm_cm": null}, "ground_state": {"method": "r²SCAN", "program": "dft", "energy_above_hull_meV_per_atom": 0, "magnetic_order": "ferromagnetic"}, "notes_on_the_results": {"notes": ["No value is given. The ground state has moments, which a run in PBEsol didn't keep, and this calculation is of the crystal without them.", "Its Fermi surface has features that are too fine for the mesh. There were 2 runs, in which the phonons' mesh, the k-points and the Fermi surface's mesh stood for supercells of the following widths. At 14, 29 and 86 Å, the Fermi surface wasn't well resolved, and λ was 0.42. At 14, 29 and 115 Å, the same happened. No larger mesh was tried, by our limits on a calculation's memory and time. The run's numbers follow all the same. They may be far off.", "By the Boltzmann equation, phonons give a perfect crystal 273 μΩ cm at 300 K, as the inverse of its mean conductivity. It is 416 in the plane of a and b, and 162 along c.", "Carriers, in r²SCAN: a plasma energy of 1.64 eV, 0.94 states per eV per atom at the Fermi level, and a root mean square speed of 0.16 × 10⁶ m/s. The plasma energy is a root mean square over directions. It is 1.31 in the plane of a and b, and 2.16 along c. The density of states is averaged over much less than 0.1 eV, and a mean over that range differs from it.", "Scattering: λ = 0.42, and λ_tr = 0.45 with each collision counted by how much it turns the current. Half of λ_tr comes from phonons under 15.9 meV. The lifetime, by Drude's formula, is 6.65 fs.", "In μΩ cm, the resistivity is 1207 λ_tr over the square of the plasma energy in eV, times 0.96 for how fully 300 K excites the phonons, and times 1.40 for the rest: the current favours the states that scatter least, and the bands change within kT of the Fermi level. With only the temperature and the phonons' excitation changed, as in Ziman's formula, it rises by 0.358% per K at 300 K, and falls to 46.2 μΩ cm at 77 K, where that formula errs high. Half of the resistivity at 77 K comes from phonons under 14.2 meV.", "The mean free path, weighted by the current, is 1.49 nm. That is so short that a real crystal's resistivity would begin to saturate, below this value. A square wire 8 nm wide along c, the best of three directions at right angles, would have 183 μΩ cm, if its walls scatter every electron diffusely. Wires in other directions may differ: in our two tests on cubic metals, they gave up to 7% more in NiAl, and about twice as much in ReO₃.", "By Drude's formula, the resistivity is scaled from the plasma energy on the Fermi surface's mesh to the converged one. The mean free path isn't scaled, and its change with the mesh isn't given. With an eighth of the points on the mesh for the Fermi surface, the resistivity comes out within 1%, and the wire's differs by under 1%. The density of states on the mesh for the Fermi surface is 16% below the converged one, so λ is probably about as much too low. The figure that is given for the states at the Fermi level is the converged one, and not the mesh's. These numbers are from the run at 14, 29 and 115 Å. The phonons were calculated directly at none of the wavevectors that would double the primitive cell, so an instability there could be missed.", "The Fermi level lies on a narrow peak, where the density of states is 70% above its mean over about 0.2 eV either way. The smeared phonons don't feel that peak, and scattering would wash it out, so λ may be too high.", "The remaining notes are on the crystal's structure and ground state.", "DFT often gives a metal weak moments that the real one lacks, so this one's may not be real."]}, "run_times": {"this_property": ["r²SCAN single point, 2 runs (18 atoms): 12 s (3×3×3 k-mesh) and 35 s (200 k-points) on 4 vCPUs (Intel Xeon).", "r²SCAN relaxation (18 atoms, 5×5×5 k-mesh, 5 steps): 15 s on 16 vCPUs (Intel Xeon).", "r²SCAN DFPT electron–phonon coupling with its ground state, Boltzmann resistivity and Eliashberg equations, 2 runs (18 atoms, 72 k-points, 9-point q-mesh): 74 min (1,944-point fine k- and q-mesh) and 77 min (4,608-point fine k- and q-mesh) on 60 vCPUs (Intel Xeon).", "Together these used 151 vCPU-hours."]}}